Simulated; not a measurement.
{"formula": "Cs5Au2OI", "space_group": "Immm", "property": "band gap", "method": {"name": "HSE06, without phonons or spin–orbit coupling, but for the values that name the coupling", "program": "dft", "known_error": "In our tests on 150 semiconductors to which it gave 1 to 4 eV, HSE06 missed the measured gap by 0.3 eV on average, and was up to about 1 eV too narrow in ionic ones."}, "notes": ["HSE06's band edges were sought on its k-mesh, at points where the ground state's bands lie at or near their edges, and where its own levels pointed to a narrower gap. So a place that symmetry doesn't fix is usually taken from those bands, and is only rough.", "The change that spin–orbit coupling makes to the gap is from HSE06 made self-consistent with it.", "In our tests on 16 gaps under 4 eV, HSE06 with the coupling was 0.2 eV narrower than measured on average, and it can be 1 eV narrower in an ionic crystal.", "Coordinates of k are in the reciprocal axes of the conventional cell."], "structure": {"cell": {"a": 5.67, "b": 8.117, "c": 16.942}, "sites": [["Cs", "2a", 0, 0, 0], ["Cs", "8l", 0, 0.2607, 0.3779], ["Au", "4i", 0, 0, 0.206], ["O", "2b", 0, 0.5, 0.5], ["I", "2d", 0.5, 0, 0.5]], "relaxed_in": "r²SCAN+rVV10", "starting_structure": "a calculated one from the Alexandria database"}, "values": {"band_gap_eV": 2.0, "gap_type": "direct", "valence_top_at": "near k = (0, 0.28, 1)", "conduction_bottom_at": "near k = (0, 0.28, 1)", "least_direct_gap_eV": 2.0, "band_gap_with_spin_orbit_eV": 1.94, "least_direct_gap_with_spin_orbit_eV": 1.94}, "ground_state": {"method": "r²SCAN+rVV10", "program": "dft", "energy_above_hull_meV_per_atom": 73, "band_gap_eV": 1.1, "band_gap_with_spin_orbit_eV": 1.07, "magnetic_order": "none"}, "notes_on_the_results": {"notes": ["The valence bands are as high at the zone-boundary point k = (0, 0.5, 0.5), to within 0.01 eV."]}, "run_times": {"this_property": ["HSE06 single point with band energies, 2 runs (9 atoms): 18 s (9 k-points, bands at 4 k-points) and 30 s (48 k-points, bands at 3 k-points) on 16 vCPUs (Intel Xeon).", "HSE06+SOC single point with band energies (9 atoms, 9 k-points, bands at 4 k-points): 1.8 min on 16 vCPUs (Intel Xeon).", "Together these used 41 vCPU-minutes."]}}